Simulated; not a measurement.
{"formula": "Ta2WTe6", "space_group": "C2/m", "property": "optical response and colour of a metal", "method": {"name": "r²SCAN+rVV10", "program": "dft", "known_error": "In our tests on 21 metals, its reflectance near 633 nm missed the measured one by 4 percentage points in the median, but by 19 to 28 in copper, TiN and AuAl₂, and in an earlier test by 38 in VN."}, "notes": ["The spectrum is that of independent particles, without local fields or spin–orbit coupling. The free electrons' damping isn't calculated, but taken as 0.1 eV. The transitions between bands are smeared by 0.1 eV, and their lifetimes, which would smooth peaks and dips, are left out.", "A reflectance is a flat surface's at normal incidence, and the colour is that of its mirror reflection in daylight. They and ε are means over polarisations. The film is free-standing and has that mean ε, and the sunlight is AM1.5G. The sphere is far smaller than the wavelength, and a value for a range is a mean over photon energy.", "Local fields would change ε most for light polarised perpendicular to its layers.", "The lowest plasmon is taken as the first energy at which ε₁ rises through zero with an ε₂ under 2, or under 5 if that zero is sharp. The strongest peak of energy loss can lie far higher. Over 8 eV ε₁ often grazes zero, so the plasmon can be many eV wide, and another zero could have counted. Its energy hasn't been tested against measurement."], "structure": {"cell": {"a": 14.983, "b": 3.655, "c": 9.497, "beta": 113.43}, "sites": [["Ta", "4i", 0.3653, 0, 0.7135], ["W", "2a", 0, 0, 0], ["Te", "4i", 0.004, 0, 0.3029], ["Te", "4i", 0.292, 0, 0.3794], ["Te", "4i", 0.3561, 0, 0.9857]], "relaxed_in": "r²SCAN+rVV10", "starting_structure": "a calculated one, made by putting other elements into a structure from the Materials Project or the Crystallography Open Database and relaxing it with the learned potential PET-OMat"}, "values": {"unscreened_plasma_energy_of_free_electrons_eV": 1.55, "least_unscreened_plasma_energy_over_polarisations_eV": 1.13, "polarisation_of_plasmon_and_onset": "in the direction in which the crystal conducts best", "lowest_plasmon_eV": 18.89, "interband_onset_eV": null, "reflectance_percent": {"450 nm": 40, "550 nm": 40, "633 nm": 39, "650 nm": 39}, "permittivity_at_633_nm": {"ε1": 12, "ε2": 11}, "interband_ε2": {"0.5 eV": 29, "0.75 eV": 19, "1 eV": 11, "1.25 eV": 7.6, "1.5 eV": 7.0, "2 eV": 11, "3 eV": 11, "5 eV": 12}, "colour_CIELAB": {"L*": 69, "a*": 0, "b*": 0, "C*": 0}, "sunlight_absorbed_by_an_opaque_piece_percent": 60, "daylight_through_a_10_nm_film_percent": 34, "width_of_hyperbolic_range_eV": 0.0, "absorption_of_a_small_sphere_in_water_um2_per_um3": {"400 to 700 nm": 9.8, "700 to 1350 nm": 5.4}, "mean_interband_ε2_from_800_to_2500_nm": 13}, "ground_state": {"method": "r²SCAN+rVV10", "program": "dft", "energy_above_hull_meV_per_atom": 31, "magnetic_order": "none"}, "notes_on_the_results": {"notes": ["The free electrons' plasma energy is 1.55 eV (2.1 along b, 1.2 at 5° from a and 1.1 nearly perpendicular to the ab plane). The plasmon is given for light polarised in the direction in which the crystal conducts best. That polarisation's ε₁ first rises through zero at 0.15 eV, but with an ε₂ of 194 that is too damped to count as a plasmon. The lowest zero that is sharp, or has little loss, is the plasmon at 18.89 eV.", "Up to 8 eV, the mean ε₂ of the transitions between bands has a local peak of 13 at 4.2 eV. For light polarised in the direction in which the crystal conducts best, the ε₂ of the transitions between bands is already over 1 at 0.3 eV, the lowest energy that is looked at, so no onset is given. A clear window, in which it stays under 1 just above the plasmon, is looked for only where the plasmon lies under 5 eV.", "At 633 nm, by axis, ε is 8.8 + 14i along b, 9.9 + 5.0i at 29° from c and 17 + 15i at 52° from a. Depending on the polarisation, the reflectance runs from 30 to 45%, a contrast of 15 points.", "Between 0.5 and 5 eV, a small sphere of it in water absorbs with its most prominent peak at 1.25 eV, where its cross-section for each volume is 7.5 μm² per μm³ and ε is −0.69 + 8.3i for the polarisation that absorbs most. By 5 eV that cross-section has risen further, to 41. The sphere's plasmon needs ε₁ near −3.5 and a small ε₂.", "From 4.68 eV to 6.40 eV, ε₁ is negative for one polarisation and positive for another, and that is the widest of several such stretches. But to count as hyperbolic it has to be larger in size than ε₂ in both, and no such range is 0.05 eV wide. Within that stretch it comes nearest at 5.67 eV, where ε is −2.2 + 8.3i at 48° from c and 3.2 + 12i at 25° from a."]}, "run_times": {"this_property": ["r²SCAN+rVV10 single point with independent-particle optics (9 atoms, 288 k-points, 150 bands, k·p interpolation between the k-points): 57 s on 16 vCPUs (AMD EPYC)."]}}